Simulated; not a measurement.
{"series": "AlN with 4 Ca on cation sites and 4 X on cation sites, in a cell of 48 formula units, as a film at 0% strain", "what_changes": "the element X", "about": "These values are gathered from the members' own records, and the series may have further members that aren't given here. A pair of members is compared in the methods that have both. The methods disagree on it if two put it in opposite orders, each by more than any stated margin, and it's otherwise too close to tell if one is within that margin. Signs are counted likewise. A percentage is null where the mean size is within the margin. Agreement between methods doesn't show that they're right.", "quantities": [{"quantity": "the wurtzite phase's gap, in eV", "methods_and_checks": ["DFT, from structures that the learned potential PET-MAD proposed. Each semilocal functional has its own relaxations, and any other method is a single point on those of r²SCAN+rVV10. A film is a bulk cell, strained from its own composition's stress-free wurtzite phase. The gap counts a defect's level. The nearest checks against measurements follow. The HSE06 gap, against AlScN, AlBN, AlYN and ZnMgO films: 12% off on 13 values (mark 10%); the changes are 39% off; 7 of 8 go the right way. This missed our marks."], "members": [{"member": "Ti", "r²SCAN+rVV10": 1.99, "r²SCAN": 1.99, "PBEsol": 1.73, "LDA": 1.71, "HSE06": 2.96}, {"member": "Zr", "r²SCAN+rVV10": 2.63, "r²SCAN": 2.65, "PBEsol": 2.26, "LDA": 2.24, "HSE06": 3.46}, {"member": "Hf", "r²SCAN+rVV10": 2.89, "r²SCAN": 2.91, "PBEsol": 2.48, "LDA": 2.46, "HSE06": 3.7}, {"member": "Si", "r²SCAN+rVV10": 3.6, "r²SCAN": 3.6, "PBEsol": 2.96, "LDA": 3.19, "HSE06": 4.39}], "agreement": {"margin": 0.03, "all methods": {"on_each_member's_sign": {"agree": 4, "disagree": 0}, "on_each_pair's_order": {"agree": 6, "disagree": 0}}, "r²SCAN against r²SCAN+rVV10": {"on_each_member's_sign": {"agree": 4, "disagree": 0}, "on_each_pair's_order": {"agree": 6, "disagree": 0}, "mean_difference": 0.01, "mean_absolute_difference_as_percent_of_the_mean_size": 0.4, "mean_absolute_difference_in_changes_between_members_as_percent_of_their_mean_size": 1.6}, "PBEsol against r²SCAN+rVV10": {"on_each_member's_sign": {"agree": 4, "disagree": 0}, "on_each_pair's_order": {"agree": 6, "disagree": 0}, "mean_difference": -0.42, "mean_absolute_difference_as_percent_of_the_mean_size": 15.1, "mean_absolute_difference_in_changes_between_members_as_percent_of_their_mean_size": 23.2}, "LDA against r²SCAN+rVV10": {"on_each_member's_sign": {"agree": 4, "disagree": 0}, "on_each_pair's_order": {"agree": 6, "disagree": 0}, "mean_difference": -0.378, "mean_absolute_difference_as_percent_of_the_mean_size": 13.6, "mean_absolute_difference_in_changes_between_members_as_percent_of_their_mean_size": 9.2}, "HSE06 against r²SCAN+rVV10": {"on_each_member's_sign": {"agree": 4, "disagree": 0}, "on_each_pair's_order": {"agree": 6, "disagree": 0}, "mean_difference": 0.85, "mean_absolute_difference_as_percent_of_the_mean_size": 30.6, "mean_absolute_difference_in_changes_between_members_as_percent_of_their_mean_size": 11.0}}}, {"quantity": "the barrier to uniform reversal by the layered hexagonal structure, in meV per formula unit", "methods_and_checks": ["DFT, from structures that the learned potential PET-MAD proposed. Each semilocal functional has its own relaxations, and any other method is a single point on those of r²SCAN+rVV10. A film is a bulk cell, strained from its own composition's stress-free wurtzite phase. A barrier is its top over the starting state, so it leaves out the larger climb from any lower structure on the way. Barriers have no measured values. The nearest checks against measurements follow, for r²SCAN+rVV10. The steepest slope of a uniform reversal's energy against its polarisation, in stress-free cells, against alloy films' coercive fields: 4.0 times as large on 9 values (mark 50%). This missed our marks. In clamped AlScN it's 6 times. Films switch by nuclei and moving walls. That slope's relative changes, against those of coercive fields: the changes are 39% off; 12 of 14 go the right way. This met our marks."], "members": [{"member": "Ti", "r²SCAN+rVV10": 366.8, "r²SCAN": 373.2, "PBEsol": 322.0, "LDA": 323.7, "HSE06": 364.1}, {"member": "Zr", "r²SCAN+rVV10": 362.6, "r²SCAN": 367.8, "PBEsol": 319.7, "LDA": 323.2, "HSE06": 357.6}, {"member": "Hf", "r²SCAN+rVV10": 364.3, "r²SCAN": 369.7, "PBEsol": 321.9, "LDA": 325.5, "HSE06": 363.0}, {"member": "Si", "r²SCAN+rVV10": 467.1, "r²SCAN": 472.0, "PBEsol": 419.3, "LDA": 426.0, "HSE06": 463.8}], "agreement": {"margin": 2.0, "all methods": {"on_each_member's_sign": {"agree": 4, "disagree": 0}, "on_each_pair's_order": {"agree": 3, "disagree": 0, "too_close_to_tell": 3}}, "r²SCAN against r²SCAN+rVV10": {"on_each_member's_sign": {"agree": 4, "disagree": 0}, "on_each_pair's_order": {"agree": 5, "disagree": 0, "too_close_to_tell": 1}, "mean_difference": 5.47, "mean_absolute_difference_as_percent_of_the_mean_size": 1.4, "mean_absolute_difference_in_changes_between_members_as_percent_of_their_mean_size": 1.5}, "PBEsol against r²SCAN+rVV10": {"on_each_member's_sign": {"agree": 4, "disagree": 0}, "on_each_pair's_order": {"agree": 4, "disagree": 0, "too_close_to_tell": 2}, "mean_difference": -44.5, "mean_absolute_difference_as_percent_of_the_mean_size": 11.4, "mean_absolute_difference_in_changes_between_members_as_percent_of_their_mean_size": 5.7}, "LDA against r²SCAN+rVV10": {"on_each_member's_sign": {"agree": 4, "disagree": 0}, "on_each_pair's_order": {"agree": 3, "disagree": 0, "too_close_to_tell": 3}, "mean_difference": -40.6, "mean_absolute_difference_as_percent_of_the_mean_size": 10.4, "mean_absolute_difference_in_changes_between_members_as_percent_of_their_mean_size": 4.6}, "HSE06 against r²SCAN+rVV10": {"on_each_member's_sign": {"agree": 4, "disagree": 0}, "on_each_pair's_order": {"agree": 4, "disagree": 0, "too_close_to_tell": 2}, "mean_difference": -3.08, "mean_absolute_difference_as_percent_of_the_mean_size": 0.8, "mean_absolute_difference_in_changes_between_members_as_percent_of_their_mean_size": 3.7}}}, {"quantity": "the barrier on the lowest free path found, in meV per formula unit", "methods_and_checks": ["DFT, from structures that the learned potential PET-MAD proposed. Each semilocal functional has its own relaxations, and any other method is a single point on those of r²SCAN+rVV10. A film is a bulk cell, strained from its own composition's stress-free wurtzite phase. A barrier is its top over the starting state, so it leaves out the larger climb from any lower structure on the way. On a free path the rows of atoms needn't reverse in step, so its barrier depends on the cell's size. The main method is r²SCAN+rVV10. The other methods have only the saddle that is highest in the main one. Barriers have no measured values. The nearest checks against measurements follow, for r²SCAN+rVV10. The steepest slope of a uniform reversal's energy against its polarisation, in stress-free cells, against alloy films' coercive fields: 4.0 times as large on 9 values (mark 50%). This missed our marks. In clamped AlScN it's 6 times. Films switch by nuclei and moving walls. That slope's relative changes, against those of coercive fields: the changes are 39% off; 12 of 14 go the right way. This met our marks."]}, {"quantity": "the polarisation that reverses by the layered hexagonal structure, in μC/cm²", "methods_and_checks": ["DFT, from structures that the learned potential PET-MAD proposed. Each semilocal functional has its own relaxations, and any other method is a single point on those of r²SCAN+rVV10. A film is a bulk cell, strained from its own composition's stress-free wurtzite phase. The nearest checks against measurements follow, for r²SCAN+rVV10. The polarisation, against the remanent one of AlScN, AlBN, AlYN, AlGdN, GaScN and ZnMgO films: 7% off on 15 values (mark 10%); the changes are 37% off; 6 of 6 go the right way. This met our marks."], "members": [{"member": "Ti", "r²SCAN+rVV10": 126.8, "r²SCAN": 126.7, "PBEsol": 125.6, "LDA": 127.3}, {"member": "Zr", "r²SCAN+rVV10": 122.1, "r²SCAN": 122.0, "PBEsol": 121.0, "LDA": 122.4}, {"member": "Hf", "r²SCAN+rVV10": 122.7, "r²SCAN": 122.6, "PBEsol": 121.5, "LDA": 123.2}, {"member": "Si", "r²SCAN+rVV10": 132.8, "r²SCAN": 132.5, "PBEsol": 131.7, "LDA": 133.8}], "agreement": {"margin": 0.3, "all methods": {"on_each_member's_sign": {"agree": 4, "disagree": 0}, "on_each_pair's_order": {"agree": 6, "disagree": 0}}, "r²SCAN against r²SCAN+rVV10": {"on_each_member's_sign": {"agree": 4, "disagree": 0}, "on_each_pair's_order": {"agree": 6, "disagree": 0}, "mean_difference": -0.15, "mean_absolute_difference_as_percent_of_the_mean_size": 0.1, "mean_absolute_difference_in_changes_between_members_as_percent_of_their_mean_size": 1.7}, "PBEsol against r²SCAN+rVV10": {"on_each_member's_sign": {"agree": 4, "disagree": 0}, "on_each_pair's_order": {"agree": 6, "disagree": 0}, "mean_difference": -1.15, "mean_absolute_difference_as_percent_of_the_mean_size": 0.9, "mean_absolute_difference_in_changes_between_members_as_percent_of_their_mean_size": 1.1}, "LDA against r²SCAN+rVV10": {"on_each_member's_sign": {"agree": 4, "disagree": 0}, "on_each_pair's_order": {"agree": 6, "disagree": 0}, "mean_difference": 0.575, "mean_absolute_difference_as_percent_of_the_mean_size": 0.5, "mean_absolute_difference_in_changes_between_members_as_percent_of_their_mean_size": 5.8}}}]}